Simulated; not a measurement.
{"fragment": "CHCHCHC", "formula": "C4H3", "face": "Al₃Sc(111)", "about": "Part of a network of reactions for the thermal atomic layer deposition of Al3Sc on itself. The slab was cut from the crystal at rev-vdW-DF2's lattice (a = 4.094 Å), and is 7.3 Å thick, with its lowest 50% of atoms held and Al and Sc outermost. In rev-vdW-DF2 it had the lowest surface energy of 9 endings of 5 low-index faces that aren't polar, each in its smallest cell, at chemical potentials midway between those of the film's equilibria with its two neighbouring solids. In rev-vdW-DF2's tests of this slab with Cl, CO and an adatom, a finer k-mesh than the energies' moved an energy of adsorption by up to 0.03 eV (2.3%), a wider cell (where the site was the same) by 0.04 eV (2.8%), and more held layers by 0.11 eV (7.6%), where the percentages are of those energies' mean size.", "method": "Plane-wave PAW DFT. rev-vdW-DF2 made the structures and vibrations, from starts that learned potentials proposed, and r²SCAN+rVV10, optB88-vdW and RPBE are single points on those structures. optB88-vdW is close kin to rev-vdW-DF2, so their agreement shows little, and RPBE has no dispersion, so it binds large fragments too weakly. A star marks what is adsorbed. Each fragment is alone in its cell on a clean face, where a film that grows is crowded and rough. Energies are electronic, with no zero-point energy unless they say so. The slab is Al48Sc16, with its lowest 32 atoms held, in a cell of 1.16 nm² by 25 Å, with a dipole correction. Its k-mesh is 2×2 shifted for structures and 3×3 shifted for energies, which are extrapolated from a Gaussian smearing of 0.2 eV. Each energy had a search for lower electronic states. rev-vdW-DF2's also tested for a magnet, and the other methods have spin only where it found one. Free molecules and solids were relaxed in rev-vdW-DF2 too, in cells and meshes of their own, and each method has one cutoff for them and the slab. Atoms count as bonded within 1.22 times the sum of their covalent radii plus 0.1 Å, and hollows of different stacking aren't told apart. Wavenumbers are with the slab held still, so by the reduced mass the stretch of a bond to one of its atoms is too low, by up to about half where that atom is much the lighter.", "search": "The learned potential PET-MAD relaxed 112 starts, which were made by docking it at random sites. It then tried 64 changes to the lowest. Another learned potential relaxed 144 more starts. DFT relaxed 5 of the proposed structures.", "known_errors": ["Against 9 binding energies of H, O and small molecules on Ru, Rh and Ir, derived from measurements, the mean absolute error was 0.33 eV (29% of the mean size) in rev-vdW-DF2, 0.49 (43%) in r²SCAN+rVV10, 0.33 (29%) in optB88-vdW and 0.29 (25%) in RPBE. In rev-vdW-DF2, all of them were too strong. RPBE's error is mostly that of NH₃ and two alkanes, which it binds too weakly or not at all. In rev-vdW-DF2, 7 differences between them of over 0.2 eV (0.61 on average) were 25% off, and 100% had the right sign. So rev-vdW-DF2 missed our pass mark (0.2 eV and 25%, with differences under 50% off and 85% right in sign). Trends between faces are barely tested. No measured case had a halogen, a precursor or a large ligand, or was on Mo or a compound.", "A random 75 early fragments were searched again, about three times as hard and from another seed. In rev-vdW-DF2 that found a state over 0.1 eV lower (3% of a mean formation energy) in 6 of them, by at most 0.8 eV. The larger ones among them had had about 50 to 65 starts on PET-MAD, where later ones have 112."], "first_starts_that_became_something_else_on_PET-MAD": {"cyclo[CCHCHCH]*": 9, "[CH]1[C]2[CH][CH]12*": 1, "cyclo[CCH(CH)CH]*": 1, "CHCHCCH*": 1}, "formation_energy_eV": {"reaction": "4 CH4(g) → CHCHCHC* + 6.5 H2(g)", "rev-vdW-DF2": 4.29, "r²SCAN+rVV10": 4.84, "optB88-vdW": 4.17, "RPBE": 5.6, "range": "1.43 eV, 30% of their mean size (0.67 eV without RPBE)", "signs": "agree"}, "in_rev-vdW-DF2": {"bonded": "C to 2 Al and 1 Sc (×2); C to 1 Sc (×2)", "bonds_to_the_slab_Å": {"C1–Al(s)": [1.98, 1.98], "C1–Sc(s)": [2.24], "C2–Sc(s)": [2.43], "C4–Sc(s)": [2.46], "C6–Al(s)": [2.05, 2.28], "C6–Sc(s)": [2.32]}, "own_bonds_Å": {"C1–C2": 1.42, "C2–H3": 1.1, "C2–C4": 1.4, "C4–H5": 1.1, "C4–C6": 1.44, "C6–H7": 1.11}, "bader_charge_e": -2.94, "bader_charges_e": {"C1": -1.62, "C2": -0.09, "H3": 0.02, "C4": -0.11, "H5": 0.03, "C6": -1.19, "H7": 0.02}, "work_function_eV": {"clean": 4.43, "with_it": 4.26}, "d_band_centre_of_the_bonded_atoms_when_clean_eV": 1.95, "largest_move_of_a_slab_atom_Å": 0.19, "wavenumbers_cm-1": "176 220 288 344 381 411 483 533 658 744 799 911 983 1109 1168 1229 1380 1390 2903 2977 3019", "poses_and_their_eV_above_it_on_the_structures_mesh": [["C to 2 Al and 1 Sc (×2); C to 1 Sc (×2)", 0.0], ["C to 2 Al and 1 Sc (×2); C to 1 Sc (×2)", 0.19], ["C to 2 Al and 1 Sc (×2); H to 1 Sc", 0.24], ["C to 2 Al and 1 Sc (×2); H to 1 Sc", 0.27], ["C to 3 Al and 1 Sc; C to 1 Al (×2); C to 2 Al and 1 Sc; H to 1 Sc", 0.78]], "structure_Å": "C1 0.00 0.00 1.17; C2 0.90 -0.40 2.19; H3 1.25 0.35 2.91; C4 1.53 -1.65 2.30; H5 2.25 -1.75 3.12; C6 1.43 -2.76 1.38; H7 1.78 -3.70 1.86; Sc(s) 1.60 -0.96 -0.06; Al(s) -1.40 -0.86 0.07; Al(s) 0.07 1.69 0.14; Al(s) 0.05 -3.45 0.03; Al(s) 3.12 -3.38 -0.02"}, "run_times": ["a search for a fragment's poses with the learned potential PET-MAD (71 atoms): 574 s on 16 vCPUs (AMD EPYC).", "relaxations with a learned potential, and not DFT (71 atoms): 23 s on one shared H100.", "rev-vdW-DF2 relaxation of a slab, 6 runs (64 to 71 atoms): 17 to 105 s each on 16 vCPUs (AMD EPYC).", "rev-vdW-DF2 single point on a slab, with a search for lower electronic states, 3 runs (64 to 71 atoms): 14 to 293 s each on 16 vCPUs (AMD EPYC, Intel Xeon).", "r²SCAN+rVV10 single point on a slab, with a search for lower electronic states, 2 runs (64 to 71 atoms): 59 to 85 s each on 16 vCPUs (AMD EPYC).", "optB88-vdW single point on a slab, with a search for lower electronic states, 2 runs (64 to 71 atoms): 23 to 41 s each on 16 vCPUs (AMD EPYC).", "RPBE single point on a slab, with a search for lower electronic states, 2 runs (64 to 71 atoms): 12 to 42 s each on 16 vCPUs (AMD EPYC).", "rev-vdW-DF2 force constants of an adsorbate by finite differences in the DFT code, 2 runs (71 atoms): 235 to 270 s each on 16 vCPUs (AMD EPYC)."]}